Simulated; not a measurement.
{"formula": "RbTlAg2Cl6", "space_group": "R3", "property": "orbital make-up of the electronic states", "method": {"name": "r²SCAN+rVV10, with Löwdin's projections of the states", "program": "our DFT code", "known_error": "In our tests on 61 crystals, our DFT code and VASP agreed within 0.05 eV on a centre and 1 point on a share nine times in ten, but another choice of orbitals often changes a share by 10 to 60% of itself, and typically moves a centre by 0.1 eV, or by 0.3 for an early metal's d and 0.7 for a metal's p."}, "notes": ["Our DFT code projects the states on free atoms' orbitals, made orthogonal by Löwdin's method, and our own script averages over energy, so counts and shares are approximate.", "A shell's centre is the mean energy of the middle 80% of its filled states, over all its element's atoms, and its marks are the means around their 10% and 90% points. Its count includes its share of the bonds, so a formally empty shell has one too.", "Energies are from the valence-band top, and states are counted down to −12 eV, or −17 for Rb 4p, Tl 6s, Tl 6p and Cl 3p. A shell may have gaps between its marks, so its centre is a mean and needn't be a level. Weight in a distant band can pull a mark far out, and the centre too.", "The shares of the highest filled and the lowest empty state are means over any states that are degenerate with them. Those within 0.3 eV can differ, since a flatter band nearby can outweigh that state.", "The rest of the states lies in shells that aren't named, such as most elements' outer s, or in no orbital, as between the atoms. Most metals' empty p shells aren't projected on, so their neighbours' counts and shares take in part of that weight.", "These states are calculated without spin–orbit coupling, which would split Rb 4p and Tl 6p.", "The remaining notes are on the crystal's structure and ground state.", "r²SCAN+rVV10 puts Cu's and Ag's filled d levels too high, so such a compound's gap is typically 1 to 2 eV too narrow, and can close."], "structure": {"cell": {"a": 6.941, "c": 19.178}, "sites": [["Rb", "3a", 0, 0, 0], ["Tl", "3a", 0, 0, 0.4681], ["Ag", "3a", 0, 0, 0.277], ["Ag", "3a", 0, 0, 0.8027], ["Cl", "9b", 0.0151, 0.3408, 0.2067], ["Cl", "9b", 0.0089, 0.5706, 0.0463]], "relaxed_in": "r²SCAN+rVV10", "starting_structure": "a calculated one from the Alexandria database"}, "values": {"filled_shells": {"Rb 4p": {"electrons_per_atom": 6.0, "centre_eV": -9.82, "lower_mark_eV": -9.9, "upper_mark_eV": -9.8}, "Tl 6s": {"electrons_per_atom": 1.1, "centre_eV": -6.89, "lower_mark_eV": -13.0, "upper_mark_eV": -5.0}, "Tl 6p": {"electrons_per_atom": 1.3, "centre_eV": null, "lower_mark_eV": null, "upper_mark_eV": -2.7}, "Ag 4d": {"electrons_per_atom": 9.9, "centre_eV": -2.04, "lower_mark_eV": -3.7, "upper_mark_eV": -0.7}, "Cl 3p": {"electrons_per_atom": 5.5, "centre_eV": -2.81, "lower_mark_eV": -4.5, "upper_mark_eV": -1.2}}, "shares_within_0.3_eV_of_the_valence_band_top_percent": {"Cl 3p": 50, "Ag 4d": 49, "the rest": 1}, "shares_within_0.3_eV_of_the_conduction_band_bottom_percent": {"Cl 3p": 44, "Tl 6s": 39, "Ag 4d": 2, "Tl 6p": 1, "the rest": 14}, "shares_of_the_highest_filled_state_percent": {"Cl 3p": 52, "Ag 4d": 47, "the rest": 1}, "shares_of_the_lowest_empty_state_percent": {"Tl 6s": 35, "Cl 3p": 35, "Ag 4d": 2, "Tl 6p": 1, "the rest": 28}}, "ground_state": {"method": "r²SCAN+rVV10", "program": "our DFT code", "energy_above_hull_meV_per_atom": 42, "magnetic_order": "none"}, "notes_on_the_results": {"notes": ["Part of Tl 6p lies far down, among the s bands, which pull its lower mark down to −15.2 eV, and can pull its centre too, which comes out at −8.06 eV, so neither is given as a value.", "The highest energy at which Rb 4p holds most of the states is −9.78 eV, and the next band begins 3.10 eV above that."]}, "run_times": {"this_property": ["Our DFT code, r²SCAN+rVV10 single point with density of states (10 atoms, 5×5×5 k-mesh, 10×10×10 k-mesh for the density of states): 36 s on 16 vCPUs (Intel Xeon)."]}}